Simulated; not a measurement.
{"formula": "Ba2GaSiP", "space_group": "P2_1/m", "property": "electric field gradients and quadrupole couplings", "method": {"name": "r²SCAN+rVV10", "program": "dft", "known_error": "In our tests on 74 crystals, 83 quadrupole couplings of various elements lay typically 10% from the measured ones, and within 25% four times in five, though small ones can be far off."}, "notes": ["The gradients are for atoms at rest. Vzz is the tensor's principal value of largest size. A coupling is the size of eQVzz/h, for the isotope's tabulated quadrupole moment Q (Stone, IAEA, INDC(NDS)-0833, 2021). A site's number counts its element's sites in the structure's order."], "caution": "Some of these results are doubtful; see the notes after them.", "values": {"sites": {"Ba1": {"Vzz_1e21_V_per_m2": 11.5, "asymmetry": 0.54, "isotope": "137Ba", "quadrupole_coupling_size_MHz": 65.5, "highest_NQR_line_MHz": 34.3}, "Ba2": {"Vzz_1e21_V_per_m2": -6.3, "asymmetry": 0.43, "isotope": "137Ba", "quadrupole_coupling_size_MHz": 36.0, "highest_NQR_line_MHz": 18.5}, "Ga": {"Vzz_1e21_V_per_m2": 13.1, "asymmetry": 0.2, "Vzz_axis": "along c", "isotope": "69Ga", "quadrupole_coupling_size_MHz": 54.2, "highest_NQR_line_MHz": 27.3}, "Si": {"Vzz_1e21_V_per_m2": 1.24, "asymmetry": 0.92}, "P": {"Vzz_1e21_V_per_m2": -4.9, "asymmetry": 0.84}}}, "structure": {"cell": {"a": 7.799, "b": 4.313, "c": 9.863, "beta": 107.32}, "sites": [["Ba", "2e", 0.1968, 0.25, 0.4087], ["Ba", "2e", 0.2316, 0.25, 0.9568], ["Ga", "2e", 0.5155, 0.25, 0.7391], ["Si", "2e", 0.6541, 0.25, 0.2982], ["P", "2e", 0.8226, 0.25, 0.8246]], "relaxed_in": "r²SCAN+rVV10", "starting_structure": "a calculated one from the Alexandria database"}, "ground_state": {"method": "r²SCAN+rVV10", "program": "dft", "energy_above_hull_meV_per_atom": 96, "magnetic_order": "none"}, "notes_on_the_results": {"notes": ["By Löwdin's projections, Ga's p orbital along the axis of Vzz holds 0.63 electrons, and the two across it 0.73 each on average. These counts move charge from anions to cations, so they compare only between sites with like neighbours, and to about 0.03 electron. In our tests an imbalance of under 0.2 electron followed the gradient poorly.", "Where the asymmetry is near 1, Vzz's sign and axis say little.", "The remaining notes are on the crystal's structure and ground state.", "In r²SCAN+rVV10, a gap as narrow as this crystal's is often half the real one, or less."]}, "run_times": {"this_property": ["r²SCAN+rVV10 single point with electric field gradients (10 atoms, 120 k-points): 9 s on 16 vCPUs (AMD EPYC).", "r²SCAN+rVV10 single point (10 atoms, 120 k-points): 10 s on 16 vCPUs (AMD EPYC).", "Together these used 5.1 vCPU-minutes."]}}